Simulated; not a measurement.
{"formula": "Ca4Ru", "space_group": "Ibam", "property": "electric field gradients and quadrupole couplings", "method": {"name": "r²SCAN+rVV10", "program": "dft", "known_error": "In our tests on 74 crystals, 83 quadrupole couplings of various elements lay typically 10% from the measured ones, and within 25% four times in five, though small ones can be far off."}, "notes": ["The gradients are for atoms at rest. Vzz is the tensor's principal value of largest size. A coupling is the size of eQVzz/h, for the isotope's tabulated quadrupole moment Q (Stone, IAEA, INDC(NDS)-0833, 2021). A site's number counts its element's sites in the structure's order."], "caution": "Some of these results are doubtful; see the notes after them.", "values": {"sites": {"Ca1": {"Vzz_1e21_V_per_m2": -1.67, "asymmetry": 0.96, "Vzz_axis": "at 33° to its shortest bond (to Ru)", "isotope": "43Ca", "quadrupole_coupling_size_MHz": 1.64, "highest_NQR_line_MHz": 0.317}, "Ca2": {"Vzz_1e21_V_per_m2": 2.3, "asymmetry": 0.46, "Vzz_axis": "at 88° to its shortest bond (to Ru)", "isotope": "43Ca", "quadrupole_coupling_size_MHz": 2.27, "highest_NQR_line_MHz": 0.476}, "Ru": {"Vzz_1e21_V_per_m2": -11.2, "asymmetry": 0.01, "isotope": "101Ru", "quadrupole_coupling_size_MHz": 124, "highest_NQR_line_MHz": 37.3}}}, "structure": {"cell": {"a": 7.249, "b": 14.322, "c": 6.469}, "sites": [["Ca", "8j", 0.1421, 0.1583, 0], ["Ca", "8j", 0.2024, 0.4279, 0], ["Ru", "4a", 0, 0, 0.25]], "relaxed_in": "r²SCAN+rVV10", "starting_structure": "a calculated one from the Alexandria database"}, "ground_state": {"method": "r²SCAN+rVV10", "program": "dft", "energy_above_hull_meV_per_atom": 100, "magnetic_order": "none"}, "notes_on_the_results": {"notes": ["At Ru, a coarser mesh of k-points may change the gradient by up to a quarter, or by 0.04 × 10²¹ V/m² where it is small.", "Where the asymmetry is near 1, Vzz's sign and axis say little."]}, "run_times": {"this_property": ["r²SCAN+rVV10 single point with electric field gradients, 2 runs (10 atoms): 16 s (600 k-points) and 30 s (1,176 k-points) on 16 vCPUs (AMD EPYC)."]}}